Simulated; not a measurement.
{"step": "Si2Cl6* → 2 SiCl3*", "covered_by": "(Cp)*, 6 in the cell, or 3.3 a nm²", "abbreviations": {"Cp": "cyclopentadienyl, C5H5"}, "face": "C54-TiSi₂(111)", "about": "Part of a network of reactions for the thermal atomic layer deposition of TiSi2 on itself. The slab was cut from the crystal at rev-vdW-DF2's lattice (a = 4.805, b = 8.267, c = 8.541 Å), and is 6.9 Å thick, with its lowest 42% of atoms held and Si outermost. In rev-vdW-DF2 it had the lowest surface energy of 26 endings of 9 low-index faces that aren't polar, each in its smallest cell, at chemical potentials midway between those of the film's equilibria with its two neighbouring solids. In rev-vdW-DF2's tests of this slab with Cl, CO and an adatom, a finer k-mesh than the energies' moved an energy of adsorption by up to 0.01 eV (1.1%), a wider cell (where the site was the same) by 0.006 eV (0.5%), and more held layers by 0.04 eV (3.5%), where the percentages are of those energies' mean size. The film is taken to be this form of the crystal, though it may grow in another, or be amorphous.", "method": "Plane-wave PAW DFT in our DFT code. rev-vdW-DF2 made the structures and vibrations, from starts that learned potentials proposed, and r²SCAN+rVV10, optB88-vdW and RPBE are single points on those structures. optB88-vdW is close kin to rev-vdW-DF2, so their agreement shows little. RPBE has no dispersion, so it binds large fragments too weakly, to the slab and to each other. A star marks what is adsorbed. Energies are electronic, with no zero-point energy unless they say so. PET-MAD ran with D3 dispersion. The slab is Ti32Si64, with its lowest 40 atoms held, in a cell of 1.82 nm² by 27.5 Å, with a dipole correction. Its k-mesh is 2×2 shifted for structures and 2×2 shifted for energies, which are extrapolated from a Gaussian smearing of 0.2 eV. Each energy had a search for lower electronic states. rev-vdW-DF2's also tested for a magnet, and the other methods have spin only where it found one. In a bond or a structure the slab's atoms are marked (s) and the layer's (l), and z is from the slab's highest atom under the layer alone. Atoms count as bonded within 1.22 times the sum of their covalent radii plus 0.1 Å, and hollows of different stacking aren't told apart. Wavenumbers are with the slab held still, so by the reduced mass the stretch of a bond to one of its atoms is too low, by up to about half where that atom is much the lighter. The layer is held still too, so the stretch of a heavy atom's bond to one of its light atoms can be several times too low. The layer's copies are spectators, and whatever the equation names is added to them. Every structure has that same count, which stay whole on the slab but are arranged anew, and its energy is taken against the layer alone, as its own search arranged it, which needn't be the lowest way. What is added can squeeze the spectators into the rest of a small cell, which can cost more than on a wide face at this coverage. Only a metal atom that is added, bare or in a complex, may bond to spectators, and not if one of its ligands is their like. Any other bond to one counts as another species, and so as another step. Whether such a layer would form, or last at a process's temperature, isn't tested here. Each reactant and product is at its lowest found, in a cell of its own with the whole layer. But Si2Cl6* was sought by landing the free molecule, so a lower form may lie behind a barrier. A path may pass through such a form, and the values still count from the given one.", "the_layer_alone_in_rev-vdW-DF2": {"copies_by_their_bonds": {"C to 1 Si": 5, "C to 1 Si and 1 Ti; H to 1 Ti": 1}}, "search": "The learned potential PET-MAD began 36 scans and 80 guesses with the bonds half made, and refined the lowest. DFT tried 1 of its lowest paths, and a lower one may exist. Moves between sites, of the spectators too, are taken to be faster than the step.", "known_errors": ["Against 15 barriers of small molecules on Ru, Rh, Ir and NiAl, derived from measurements (three are those of functionals that match molecular beams, one of them RPBE), the mean absolute error was 0.41 eV (46% of the mean size) in rev-vdW-DF2, 0.50 (55%) in r²SCAN+rVV10, 0.35 (39%) in optB88-vdW and 0.16 (18%) in RPBE. On average rev-vdW-DF2 put the 7 from the gas 0.56 eV (77%) too low, the 5 splittings on the surface 0.29 eV (31%) too low and the 3 recombinations 0.28 eV (22%) too high. In rev-vdW-DF2, 29 differences between them of over 0.2 eV (0.87 on average) were 58% off, and 86% had the right sign. So rev-vdW-DF2 missed our pass mark (0.2 eV and 25%, with differences under 50% off and 85% right in sign). RPBE met it. Trends between faces are barely tested. No measured case had a halogen, a precursor or a large ligand, or was on Mo or a silicide.", "That check is of clean faces. Among spectators only two values were checked, water's binding among O on Ru and CO's barrier to burning among O on Rh (with 0.44 of a layer, against the measured 0.5), and the mean absolute error was 0.18 eV (20% of the mean size) in rev-vdW-DF2, 0.33 (37%) in r²SCAN+rVV10, 0.18 (21%) in optB88-vdW and 0.27 (30%) in RPBE. These are too few for a pass.", "A lower arrangement may exist. A fragment that is no step's reactant has seldom had such a start.", "Of 161 random states and tops on covered faces, a search twice as long from another seed found one lower by over 0.1 eV for 29 (18%), by 1.12 eV at most, and only a higher one for 25. It found one for 1 of the 2 that had none.", "In 14 random cases with no spin in the narrower cells, VASP's r²SCAN+rVV10 gave the saddles' heights over their two ends within 0.008 eV of this program's on average (1.0% of their mean size), and 0.04 eV at worst."], "outcome": "On the lowest proposed path DFT couldn't converge this step's saddle, so the barrier is only an estimate, which may be too high or too low. The top is no stationary point: DFT relaxed it with its reacting coordinates held where PET-MAD's path was highest, and with springs on any other bond within the adsorbate that was about to part. Its distances from the slab were held too, as a first relaxation slid away from that point or was otherwise unsound. ", "in_rev-vdW-DF2": {"apart": {"Si2Cl6*": "it lies clear of the slab"}, "at_the_top": {"bonds_to_the_slab_Å": {"Cl1–Si(s)": [2.35]}, "own_bonds_Å": {"Cl1–Si2": 2.55, "Si2–Cl3": 2.14, "Si2–Cl4": 2.13, "Si5–Cl6": 2.1, "Si5–Cl7": 2.08, "Si5–Cl8": 2.07}, "bader_charge_e": -0.86, "bader_charges_e": {"Cl1": -0.68, "Si2": 1.42, "Cl3": -0.74, "Cl4": -0.73, "Si5": 1.99, "Cl6": -0.72, "Cl7": -0.71, "Cl8": -0.7}, "work_function_eV": {"the_layer_alone": 4.22, "with_it": 5.1}, "moment_of_the_cell_μB": 0.87, "wavenumbers_cm-1": "23i 12i 15 20 21 28 36 43 43 54 75 96 112 142 150 155 177 191 196 351 431 444 504 529", "to_the_nearest_spectators_Å": ["Cl1–H(l) 2.68", "Cl3–H(l) 2.74", "Cl1–H(l) 2.79"]}}, "notes": ["Some of the clean face's values are from a cell of another width.", "The clean face's top is no saddle.", "The two faces' tops are bound in unlike ways, so their difference includes a change of path.", "In RPBE the reactant lies above the free molecule at this structure, so barriers and rates from that state mean little there."], "run_times": ["a search for a fragment's layers with the learned potential PET-MAD (216 atoms): 9,488 s on 16 vCPUs (AMD EPYC).", "anneals by molecular dynamics, and relaxations with a learned potential, and not DFT (156 atoms): 101 s on one shared H100.", "relaxations with a learned potential, and not DFT (156 atoms): 2 s on one shared H100.", "rev-vdW-DF2 relaxation of a slab in our DFT code, 4 runs (156 atoms): 371 to 689 s each on 16 vCPUs (AMD EPYC).", "rev-vdW-DF2 single point on a slab in our DFT code, with a search for lower electronic states, 5 runs (156 to 164 atoms): 84 to 486 s each on 16 vCPUs (AMD EPYC, Intel Xeon).", "a search for a fragment's poses with the learned potential PET-MAD (104 atoms): 553 s on 16 vCPUs (Intel Xeon).", "a search for a step's saddles with the learned potential PET-MAD, 2 runs (104 to 164 atoms): 3,185 to 5,960 s each on 16 vCPUs (Intel Xeon).", "a search for a fragment's poses among spectators with the learned potential PET-MAD (164 atoms): 973 s on 16 vCPUs (Intel Xeon).", "rev-vdW-DF2 search for a saddle and its ends in our DFT code, with the learned potential PET-MAD choosing the steps, 2 runs (164 atoms): 2,459 to 6,324 s each on 16 vCPUs (Intel Xeon).", "r²SCAN+rVV10 single point on a slab in our DFT code, with a search for lower electronic states, 3 runs (156 to 164 atoms): 145 to 581 s each on 16 vCPUs (AMD EPYC, Intel Xeon).", "optB88-vdW single point on a slab in our DFT code, with a search for lower electronic states, 3 runs (156 to 164 atoms): 44 to 502 s each on 16 vCPUs (AMD EPYC, Intel Xeon).", "RPBE single point on a slab in our DFT code, with a search for lower electronic states, 3 runs (156 to 164 atoms): 92 to 235 s each on 16 vCPUs (AMD EPYC, Intel Xeon).", "rev-vdW-DF2 relaxation of a held top in our DFT code, with the learned potential PET-MAD choosing the steps, 2 runs (164 atoms): 244 to 367 s each on 16 vCPUs (Intel Xeon).", "rev-vdW-DF2 force constants of an adsorbate by finite differences in our DFT code, 4 runs (164 atoms): 590 to 1,249 s each on 16 vCPUs (AMD EPYC, Intel Xeon)."]}